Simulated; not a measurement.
{"property": "energy of a planar fault", "host": "GaP", "host_structure": "zinc-blende", "fault": "inclusion of four hexagonally stacked layers on (1 1 1)", "series": ["The inclusion of four hexagonally stacked layers on (1 1 1) in zinc-blende crystals", "Planar faults in zinc-blende GaP"], "definition": "The energy is the excess over the perfect crystal, for each unit of the fault's area. The energy is the whole inclusion's, with both its faces.", "method": "r²SCAN, with plane waves and PAW, in a periodic cell of 32 atoms with no vacuum, and one fault in its 50 Å. The stacking defines the structure, so none was searched for. The atoms and the cell relaxed along the normal, keeping the threefold symmetry. The plane waves faded out smoothly about a cutoff of 360 eV, with Gaussian smearing of 0.01 eV, and energies are taken to zero width. It was relaxed on 7×7×1 k-points, and its energy is on 12×12×1. The DFT code's search for lower electronic states ran on each final structure, and included magnetic ones. HSE06, PBEsol and LDA repeated it as single points on r²SCAN's structures, at 300, 300 and 300 eV. The structures were scaled by 0.998 for PBEsol and 0.989 for LDA, which brings the pure host to that functional's own volume. HSE06 took the coarser mesh, and its energies add r²SCAN's change from that to the finer one. TASK gave band edges alone. There is no spin–orbit coupling, and no vibration or temperature. Neighbours are listed out to 2.88 Å, or to 1.22 times the nearest one's distance if that is more.", "known_errors": "Against measured intrinsic, I2 and single Shockley faults in 20 semiconductors, the median error was 10% (6 mJ/m²) in r²SCAN, 11% in HSE06, 18% in PBEsol and 29% in LDA. r²SCAN missed by a factor of 1.7 to 4.6 in ZnO, where it was low, and in GaN, InN, BeO, ZnS and ZnSe, where it was high. Other stackings' energies weren't checked. Cells half as long again moved 14 faults' energies by 1.2 mJ/m² (0.5%) on average, and at most by 9 (2.5%).", "fault_energy_mJ_per_m2": {"r2SCAN": 97.8, "HSE06": 81.8, "PBEsol": 81.9, "LDA": 88.2}, "agreement": "The methods agree on the sign. They span 16, or 18% of their mean size.", "band_edges": {"about": "These are one-electron levels of the repeated cell, with no exciton. Each shift is from the perfect crystal's edge, aligned by the atoms' potentials midway between faults, and a narrowing over the gap means that the bands overlap. r²SCAN looked for the edges at the crystal's valleys and along lines of the plane's zone, and the other functionals took its best k-points, which are in the cell's first two reciprocal vectors. A share is a level's within 7 Å of a fault's middle, where 31% of the atoms lie. A level that the fault binds weakly or repels depends on the faults' spacing, and on the field that their steps of potential leave between them. A shift away from the gap comes from the repetition, and a lone fault has none. Against 12 measured falls of an exciton's energy at stacking faults, HSE06's narrowing had a median error of 23% (0.03 eV). It was within 15% for six of seven faults in 4H-SiC and 78% too large for the (4,1) fault, and 31 to 52% too small in GaN, ZnO and GaAs. Other boundaries' levels weren't checked. Cells half as long again moved five narrowings by 0.02 eV (14%) on average, and more than doubled 3C-SiC's, which is polar.", "HSE06": {"perfect_gap_eV": 2.258, "narrowing_eV": 0.043, "last_filled_level": {"shift_eV": 0.051, "share_near_a_fault": 0.76, "k_in_the_plane": [0.0, 0.0]}, "first_empty_level": {"shift_eV": 0.008, "share_near_a_fault": 0.31, "k_in_the_plane": [0.431, 0.0]}}, "r2SCAN": {"perfect_gap_eV": 1.848, "narrowing_eV": 0.053, "last_filled_level": {"shift_eV": 0.047, "share_near_a_fault": 0.74, "k_in_the_plane": [0.0, 0.0]}, "first_empty_level": {"shift_eV": -0.006, "share_near_a_fault": 0.4, "k_in_the_plane": [0.425, 0.0]}}, "TASK": {"perfect_gap_eV": 2.381, "narrowing_eV": 0.039, "last_filled_level": {"shift_eV": 0.041, "share_near_a_fault": 0.7, "k_in_the_plane": [0.0, 0.0]}, "first_empty_level": {"shift_eV": 0.002, "share_near_a_fault": 0.34, "k_in_the_plane": [0.425, 0.0]}}, "agreement_on_the_narrowing": "The methods agree on the sign. They span 0.014, or 31% of their mean size."}, "rise_in_an_electron's_potential_energy_across_the_fault_towards_the_cation_face_eV": {"r2SCAN": -0.016, "HSE06": 0.002, "PBEsol": -0.021, "LDA": -0.034}, "at_the_fault_r2SCAN": {"energy_for_each_cell_of_the_plane_meV": 78.5, "area_of_that_cell_ang2": 12.87, "on_the_coarser_mesh_mJ_per_m2": 98.1, "expansion_along_the_normal_ang": 0.068, "before_relaxing_mJ_per_m2": 102, "layers_by_cubic_or_hexagonal_stacking": "cccccchhhhcccccc", "nearest_inequivalent_atoms": [{"element": "P", "height_ang": -3.56, "stacking": "hexagonal", "neighbours_ang": "3 Ga at 2.363, 1 Ga at 2.372", "bader_charge_e": -0.93}, {"element": "Ga", "height_ang": -2.77, "stacking": "hexagonal", "neighbours_ang": "3 P at 2.363, 1 P at 2.370", "bader_charge_e": 0.93}, {"element": "P", "height_ang": -0.4, "stacking": "hexagonal", "neighbours_ang": "3 Ga at 2.364, 1 Ga at 2.370", "bader_charge_e": -0.93}, {"element": "Ga", "height_ang": 0.4, "stacking": "hexagonal", "neighbours_ang": "3 P at 2.364, 1 P at 2.370", "bader_charge_e": 0.93}, {"element": "P", "height_ang": 2.77, "stacking": "hexagonal", "neighbours_ang": "3 Ga at 2.364, 1 Ga at 2.370", "bader_charge_e": -0.93}, {"element": "Ga", "height_ang": 3.56, "stacking": "hexagonal", "neighbours_ang": "3 P at 2.364, 1 P at 2.371", "bader_charge_e": 0.93}]}, "perfect_crystal_r2SCAN": {"space_group": "F-43m (216)", "unstrained_cell_to_which_the_indices_refer": {"a_ang": 5.452, "b_ang": 5.452, "c_ang": 5.452, "alpha": 90.0, "beta": 90.0, "gamma": 90.0}, "bulk_modulus_at_fixed_shape_and_sites_GPa": 88, "unstrained_gap_eV": 1.85, "atoms": [{"element": "P", "neighbours_ang": "4 Ga at 2.361", "bader_charge_e": -0.92}, {"element": "Ga", "neighbours_ang": "4 P at 2.361", "bader_charge_e": 0.92}]}, "structure_r2SCAN": {"space_group": "P3m1 (156)", "cell_ang": [[3.855, 0.0, 0.0], [1.928, 3.339, 0.0], [0.0, 0.0, 50.431]], "atoms_ang": ["Ga 0.000 0.000 -0.035", "P 0.000 0.000 2.326", "Ga 3.855 2.226 3.113", "P 3.855 2.226 5.474", "Ga 1.928 1.113 6.261", "P 1.928 1.113 8.621", "Ga 0.000 0.000 9.408", "P 0.000 0.000 11.769", "Ga 3.855 2.226 12.556", "P 3.855 2.226 14.916", "Ga 1.928 1.113 15.703", "P 1.928 1.113 18.063", "Ga 0.000 0.000 18.856", "P 0.000 0.000 21.227", "Ga 1.928 1.113 22.022", "P 1.928 1.113 24.392", "Ga 0.000 0.000 25.187", "P 0.000 0.000 27.557", "Ga 1.928 1.113 28.352", "P 1.928 1.113 30.724", "Ga 0.000 0.000 31.513", "P 0.000 0.000 33.872", "Ga 3.855 2.226 34.659", "P 3.855 2.226 37.020", "Ga 1.928 1.113 37.806", "P 1.928 1.113 40.167", "Ga 0.000 0.000 40.954", "P 0.000 0.000 43.315", "Ga 3.855 2.226 44.102", "P 3.855 2.226 46.462", "Ga 1.928 1.113 47.249", "P 1.928 1.113 49.610"]}, "run_times": ["r²SCAN relaxation of the perfect crystal, in the DFT code (2 atoms): 7 s on 8 vCPUs (AMD EPYC).", "r²SCAN relaxation of a fault, with single points of it and of the perfect crystal, in the DFT code (32 atoms): 173 s on 16 vCPUs (AMD EPYC).", "HSE06 single points on r²SCAN's structures, in the DFT code (32 atoms): 246 s on 16 vCPUs (AMD EPYC).", "PBEsol search for the perfect crystal's volume, in the DFT code (2 atoms): 5 s on 8 vCPUs (AMD EPYC).", "PBEsol single points on r²SCAN's structures, in the DFT code (32 atoms): 144 s on 16 vCPUs (Intel Xeon).", "LDA search for the perfect crystal's volume, in the DFT code (2 atoms): 5 s on 8 vCPUs (AMD EPYC).", "LDA single points on r²SCAN's structures, in the DFT code (32 atoms): 51 s on 16 vCPUs (AMD EPYC).", "TASK single points on r²SCAN's structures, in the DFT code (32 atoms): 371 s on 16 vCPUs (Intel Xeon)."]}